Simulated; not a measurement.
{"formula": "TiAgAl2", "space_group": "P4/mmm", "property": "plasma frequency and Fermi velocity", "method": {"name": "r²SCAN", "program": "The DFT code and BoltzTraP2 26.3.1", "known_error": "In our tests on 28 metals, its plasma frequencies missed the measured ones by 13% in the median and were mostly too high, most of all in the magnets Fe and FeSn, at 1.7 and 2.6 times the measured."}, "notes": ["BoltzTraP2 interpolated the bands from 288 irreducible k-points. The sums over the Fermi surface are at 300 K, without spin–orbit coupling. The plasma frequency is Drude's, unscreened. All electrons are taken to have one mean free path λ, which isn't calculated. Correlations that make electrons heavier are left out."], "values": {"plasma_frequency_eV": 4.4, "rms_fermi_velocity_1e5_m_per_s": 4.62, "resistivity_times_mean_free_path_1e-16_ohm_m2": 13.0, "lowest_plasma_frequency_eV": 4.28, "highest_plasma_frequency_eV": 4.62, "resistivity_times_mean_free_path_along_best_axis_1e-16_ohm_m2": 12.3, "resistivity_times_mean_free_path_along_worst_axis_1e-16_ohm_m2": 13.4}, "structure": {"cell": {"a": 2.879, "c": 7.771}, "sites": [["Ti", "1a", 0, 0, 0], ["Ag", "1b", 0, 0, 0.5], ["Al", "2h", 0.5, 0.5, 0.2483]], "relaxed_in": "r²SCAN", "starting_structure": "a calculated one from the Alexandria database"}, "ground_state": {"method": "r²SCAN", "program": "dft", "energy_above_hull_meV_per_atom": 89, "magnetic_order": "none"}, "notes_on_the_results": {"notes": ["The plasma frequency is 4.28 eV in the ab plane and 4.62 along c, with a root mean square of 4.40. On their own k-mesh, these sums have 0.56 states per eV and atom at the Fermi level.", "The resistivity times λ is 13.4 × 10⁻¹⁶ Ω m² in the ab plane and 12.3 along c, with a harmonic mean of 13.0."]}, "run_times": {"this_property": ["r²SCAN single point with band energies, 3 runs (4 atoms, 726 k-points): from 8 s (bands at 115 k-points) to 14 s (bands at 320 k-points) on 4 vCPUs (Intel Xeon), summing to 31 s.", "BoltzTraP2, band interpolation and Boltzmann transport, 2 runs (4 atoms, 4 bands): 7 s (115 irreducible k-points) and 7 s (288 irreducible k-points) on 4 vCPUs (AMD EPYC).", "Together these used 3.0 vCPU-minutes."]}}